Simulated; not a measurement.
{"formula": "LaPdAu4", "space_group": "F-43m", "property": "electric field gradients and quadrupole couplings", "method": {"name": "r²SCAN", "program": "dft", "known_error": "These runs use's own PAW data, which differ from the ground state's."}, "notes": ["The gradients are for atoms at rest. Vzz is the tensor's principal value of largest size. A coupling is the size of eQVzz/h, for the isotope's tabulated quadrupole moment Q (Stone, IAEA, INDC(NDS)-0833, 2021).", "Spin–orbit coupling is left out, which can move the gradients at and beside Au. In our tests it moved some heavy elements' by next to nothing, and Bi's in Bi₂Se₃ by over half."], "structure": {"cell": {"a": 7.826}, "sites": [["La", "4a", 0, 0, 0], ["Pd", "4c", 0.25, 0.25, 0.25], ["Au", "16e", 0.6242, 0.6242, 0.6242]], "relaxed_in": "r²SCAN", "starting_structure": "a calculated one from the Alexandria database"}, "values": {"sites": {"La": {"Vzz_1e21_V_per_m2": 0.0}, "Pd": {"Vzz_1e21_V_per_m2": 0.0}, "Au": {"Vzz_1e21_V_per_m2": -21.9, "asymmetry": 0.0, "Vzz_axis": "along ⟨111⟩", "isotope": "197Au", "quadrupole_coupling_size_MHz": 290, "highest_NQR_line_MHz": 145}}}, "ground_state": {"method": "r²SCAN", "program": "dft", "energy_above_hull_meV_per_atom": 82, "magnetic_order": "none"}, "notes_on_the_results": {"notes": ["Among the atoms of Au, Vzz lies along 4 different directions.", "By Löwdin's projections in the DFT code, Au's d orbitals hold 9.66 electrons, and dxy + dx²−y² − (dxz + dyz)/2 − dz² is +0.02, with z along the axis of Vzz. These counts move charge from anions to cations, so they compare only between sites with like neighbours, and to about 0.03 electron. A positive imbalance makes Vzz more positive, but uneven p orbitals, which aren't counted, often outweigh it.", "The gradient at Au is less sure than the known error says. Those of linear gold(I) were 11 to 38% too small, and those of square-planar gold(III) up to 1.9 mm/s off, most of all where the measured one is near zero."]}, "run_times": {"this_property": ["r²SCAN single point with electric field gradients (6 atoms, 15×15×15 k-mesh): 28 s on 4 vCPUs (Intel Xeon).", "r²SCAN single point with electric field gradients on a coarser k-mesh as a check (6 atoms, 12×12×12 k-mesh): 13 s on 4 vCPUs (Intel Xeon).", "r²SCAN single point (6 atoms, 9×9×9 k-mesh): 19 s on 4 vCPUs (Intel Xeon).", "Together these used 4.0 vCPU-minutes."]}}